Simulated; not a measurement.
{"formula": "ScTa3Ru4", "space_group": "Pmmm", "property": "electric field gradients and quadrupole couplings", "method": {"name": "r²SCAN", "program": "dft", "known_error": "In our tests on 74 crystals, none a known magnet or with a U, 83 quadrupole couplings lay typically 10% from the measured ones, but small ones can be far off, and in four salts with nearly degenerate d orbitals Fe's Mössbauer splittings were mostly 1.6 to 3 times too large."}, "notes": ["The gradients are for atoms at rest. Vzz is the tensor's principal value of largest size. A coupling is the size of eQVzz/h, for the isotope's tabulated quadrupole moment Q (Stone, IAEA, INDC(NDS)-0833, 2021). A site's number counts its element's sites in the structure's order.", "Spin–orbit coupling is left out, which can move the gradients at and beside Ta. In our tests it moved some heavy elements' by next to nothing, and Bi's in Bi₂Se₃ by over half.", "The gradients are those of the magnetic state, whose order, uneven filling of the orbitals or slight distortion can give a site a gradient or an asymmetry that the structure's symmetry forbids. Where it makes a site's atoms differ, the largest is given. An NQR line leaves out the hyperfine field of that order, which would split it.", "The remaining notes are on the crystal's structure and ground state.", "The magnetic orders were compared without spin–orbit coupling, which is strong on Ru, and can change which is lowest."], "caution": "Some of these results are doubtful; see the notes after them.", "values": {"sites": {"Sc": {"Vzz_1e21_V_per_m2": -1.23, "asymmetry": 0.59, "Vzz_axis": "along b", "isotope": "45Sc", "quadrupole_coupling_size_MHz": 6.54, "highest_NQR_line_MHz": 1.35}, "Ta1": {"Vzz_1e21_V_per_m2": 3.57, "asymmetry": 0.84, "isotope": "181Ta", "quadrupole_coupling_size_MHz": 274, "highest_NQR_line_MHz": 54.2}, "Ta2": {"Vzz_1e21_V_per_m2": -2.69, "asymmetry": 0.02, "isotope": "181Ta", "quadrupole_coupling_size_MHz": 206, "highest_NQR_line_MHz": 44.2}, "Ru1": {"Vzz_1e21_V_per_m2": -2.87, "asymmetry": 0.57, "isotope": "101Ru", "quadrupole_coupling_size_MHz": 31.9, "highest_NQR_line_MHz": 9.07}, "Ru2": {"Vzz_1e21_V_per_m2": -0.62, "asymmetry": 0.5, "isotope": "101Ru", "quadrupole_coupling_size_MHz": 6.9, "highest_NQR_line_MHz": 1.98}, "Ru3": {"Vzz_1e21_V_per_m2": 1.68, "asymmetry": 0.95, "isotope": "101Ru", "quadrupole_coupling_size_MHz": 18.6, "highest_NQR_line_MHz": 4.98}}}, "structure": {"cell": {"a": 3.143, "b": 4.497, "c": 8.954}, "sites": [["Sc", "1a", 0, 0, 0], ["Ta", "1c", 0, 0, 0.5], ["Ta", "2r", 0, 0.5, 0.2487], ["Ru", "1f", 0.5, 0.5, 0], ["Ru", "1h", 0.5, 0.5, 0.5], ["Ru", "2s", 0.5, 0, 0.257]], "relaxed_in": "r²SCAN", "starting_structure": "a calculated one from the Alexandria database"}, "ground_state": {"method": "r²SCAN", "program": "dft", "energy_above_hull_meV_per_atom": 47, "magnetic_order": "ferromagnetic", "kind_of_order_is_decided_in_this_method": false}, "notes_on_the_results": {"notes": ["At Ta1, Ta2, Ru1, Ru2 and Ru3, a coarser mesh of k-points may change the gradient by up to a quarter, or by 0.04 × 10²¹ V/m² where it is small.", "Where the asymmetry is near 1, Vzz's sign and axis say little.", "The remaining notes are on the crystal's structure and ground state.", "The magnetic order is undecided, since the lowest states are too close to rank with confidence. DFT often gives a metal weak moments that the real one lacks, so this one's may not be real."]}, "run_times": {"this_property": ["r²SCAN single point with electric field gradients, 2 runs (8 atoms, spin-polarised): 33 s (1,400 k-points) and 1.9 min (3,136 k-points) on 16 vCPUs (AMD EPYC)."]}}